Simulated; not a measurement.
{"formula": "Ba2B6O9(OH)4", "space_group": "P2_1", "property": "relaxed structure and ground state", "method": {"name": "PBE0", "program": "dft", "in_general": "The crystal is relaxed with density functional theory in a plane-wave PAW code, using PBE0, a hybrid functional with a quarter of exact exchange, with spin. DFT starts from a learned potential's guess (PET-MAD or PET-OMat) where that lies near the starting structure, and from the starting structure too where the guess goes far. A few collinear magnetic orders are tried wherever a moment survives, and the relaxation keeps the starting symmetry unless such an order lowers it. All this is at 0 K, for perfectly ordered crystals, without zero-point energy, spin–orbit coupling, a Hubbard U or long-range dispersion forces. Here r²SCAN relaxes each crystal first and searches its magnetic orders. PBE0 then relaxes it again on a coarser k-mesh, and its energy is corrected to the usual mesh by the change that r²SCAN shows between the two. In HSE06, where we tested it, that leaves an error of about 2 meV per atom in an insulator, and up to 20 in a metal. Where both functionals give a crystal no moments and a gap of over 0.15 eV, and r²SCAN shows that the coarser mesh displaces its structure, that is corrected in the same way."}, "values": {"volume_Å3_per_atom": 10.01, "density_g_per_cm3": 3.66, "formation_energy_eV_per_atom": -2.373, "band_gap_eV": 7.92, "least_direct_gap_eV": 7.92, "magnetic_order": "none"}, "structure": {"cell": {"a": 6.871, "b": 8.718, "c": 8.513, "beta": 100.9}, "sites": [["Ba", "2a", 0.1948, 0, 0.283], ["Ba", "2a", 0.2445, 0.1425, 0.7653], ["H", "2a", 0.1808, 0.8041, 0.6066], ["H", "2a", 0.3253, 0.5479, 0.7399], ["H", "2a", 0.3812, 0.8425, 0.0038], ["H", "2a", 0.4372, 0.2697, 0.2114], ["B", "2a", 0.0734, 0.3561, 0.0579], ["B", "2a", 0.0972, 0.3653, 0.3658], ["B", "2a", 0.1387, 0.6359, 0.0516], ["B", "2a", 0.3574, 0.5685, 0.4099], ["B", "2a", 0.3656, 0.4657, 0.9646], ["B", "2a", 0.4551, 0.2924, 0.4531], ["O", "2a", 0.0084, 0.517, 0.0348], ["O", "2a", 0.0418, 0.2955, 0.2076], ["O", "2a", 0.0614, 0.7761, 0.0778], ["O", "2a", 0.0814, 0.8777, 0.5613], ["O", "2a", 0.1653, 0.5274, 0.3612], ["O", "2a", 0.249, 0.2708, 0.4662], ["O", "2a", 0.2684, 0.4665, 0.7939], ["O", "2a", 0.2796, 0.3398, 0.0389], ["O", "2a", 0.3318, 0.6161, 0.0399], ["O", "2a", 0.412, 0.7212, 0.4089], ["O", "2a", 0.4194, 0.9493, 0.0144], ["O", "2a", 0.4941, 0.7201, 0.6902], ["O", "2a", 0.4977, 0.9598, 0.5462]], "relaxed_in": "PBE0", "starting_structure": "a measured one from the Crystallography Open Database", "before_relaxation": {"space_group": "P2_1", "cell": {"a": 6.828, "b": 8.706, "c": 8.441, "beta": 100.61}, "sites": [["Ba", "2a", 0.1963, 0, 0.2814], ["Ba", "2a", 0.2455, 0.1389, 0.7632], ["H", "2a", 0.159, 0.8218, 0.624], ["H", "2a", 0.297, 0.5288, 0.727], ["H", "2a", 0.3889, 0.854, 0.0228], ["H", "2a", 0.462, 0.2608, 0.221], ["B", "2a", 0.0717, 0.3537, 0.0576], ["B", "2a", 0.0959, 0.362, 0.3684], ["B", "2a", 0.1409, 0.6327, 0.0528], ["B", "2a", 0.3545, 0.5709, 0.4089], ["B", "2a", 0.3665, 0.4606, 0.962], ["B", "2a", 0.4591, 0.2935, 0.4518], ["O", "2a", 0.0081, 0.5165, 0.034], ["O", "2a", 0.0356, 0.294, 0.2084], ["O", "2a", 0.0648, 0.7745, 0.0808], ["O", "2a", 0.0788, 0.8725, 0.5539], ["O", "2a", 0.1614, 0.5272, 0.3617], ["O", "2a", 0.2514, 0.2695, 0.4657], ["O", "2a", 0.2666, 0.463, 0.7915], ["O", "2a", 0.2794, 0.3351, 0.0388], ["O", "2a", 0.3353, 0.6125, 0.0419], ["O", "2a", 0.4078, 0.7248, 0.4072], ["O", "2a", 0.4179, 0.9449, 0.0167], ["O", "2a", 0.4869, 0.7213, 0.6898], ["O", "2a", 0.4963, 0.963, 0.5476]]}}, "measured": ["Measured at an unlisted temperature: a = 6.828 Å, b = 8.706 Å, c = 8.441 Å and β = 100.61° (Wang et al., Inorganic Chemistry, 2012; COD 4328246). The relaxed volume is 1.5% larger. In the measured cell, the relaxed fractional coordinates put every atom but H within 0.07 Å of its measured place, and every H within 0.29 Å. A measured place of H is often rough, above all where it was found with X-rays, which hardly see H and put it too near the atom that it is bonded to."], "notes_on_the_results": {"notes": ["Relaxed Ba₂B₆O₉(OH)₄: space group P2_1, 50 atoms in the primitive cell, 10.01 Å³ per atom, 3.66 g/cm³", "Neighbours: Ba1 has 10 O at 2.66 to 3.14 Å [1 more O at 3.73 Å]. Ba2 has 11 O at 2.79 to 3.20 Å [1 more O at 3.64 Å]. H1 has 1 O at 0.96 Å, and faces 1 O at 2.26 Å (O–H···O 155°). H2 and H4 have 1 O at 0.97 to 0.98 Å, and face 1 O at 1.76 to 1.99 Å (O–H···O 163 to 170°). H3 has 1 O at 0.97 Å, and faces 1 O at 2.04 Å (O–H···O 166°). B1, B2, B5 and B6 have 4 O at 1.43 to 1.51 Å. B3 and B4 have 3 O at 1.35 to 1.38 Å. O1, O3, O6 and O10 have 2 B at 1.36 to 1.51 Å (119 to 122° apart) and 2 Ba at 2.66 to 3.09 Å. O2, O5, O8 and O9 have 2 B at 1.35 to 1.50 Å (112 to 127° apart) and 1 Ba at 2.81 to 3.07 Å. O4, O7 and O11 have 1 H at 0.96 to 0.97 Å, 1 B at 1.46 to 1.48 Å and 2 Ba at 2.80 to 3.14 Å. O12 has 1 H at 0.98 Å, 1 B at 1.47 Å and 1 Ba at 2.85 Å. O13 has 2 B at 1.37 and 1.50 Å (122° apart) and 2 Ba at 2.78 and 3.20 Å. The shortest Ba–B distance is 3.29 Å.", "DFT ends in this structure both from the starting structure and from a learned potential's guess. Those two relaxations were in r²SCAN, from whose result PBE0 went on.", "Formation energy: −2.373 eV per atom, from bcc Ba (space group Im-3m), H₂ molecules, α-rhombohedral B (space group R-3m) and O₂ molecules.", "Magnetism: no moments.", "r²SCAN had relaxed the crystal to 9.93 Å³ per atom.", "Band gap (PBE0): 7.92 eV, direct, at Γ. On this structure r²SCAN's gap is 5.98 eV, and direct."]}, "run_times": {"this_calculation": ["The learned potential PET-MAD, first guess at the structure, which DFT may not use (50 atoms): 26 s on 4 vCPUs (AMD EPYC).", "r²SCAN single point, 4 runs (50 atoms): from 17 s (24 k-points, spin-polarised) to 82 s (90 k-points) on 16 vCPUs, summing to 3.4 min.", "r²SCAN single point (50 atoms, 8 k-points): 56 s on 4 vCPUs (Intel Xeon).", "r²SCAN relaxation, 2 runs (50 atoms): 13 s (12 k-points, 8 steps) and 30 s (24 k-points, 7 steps) on 16 vCPUs (AMD EPYC).", "PBE0 relaxation (50 atoms, 8 k-points, 6 steps): 73 s on 16 vCPUs (AMD EPYC).", "r²SCAN single point with band energies, 2 runs (50 atoms, 24 k-points): 14 s (bands at 15 k-points) and 32 s (bands at 70 k-points) on 16 vCPUs (AMD EPYC).", "PBE0 single point with band energies (50 atoms, 12 k-points, bands at 1 k-point): 33 s on 16 vCPUs (AMD EPYC).", "Together these used 1.9 vCPU-hours."]}}